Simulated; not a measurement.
{"formula": "Ba2CuO2Cl", "space_group": "R-3m", "property": "vacancy", "of": {"defect": "O vacancy", "charge": 0}, "method": {"name": "r²SCAN supercell, relaxed in a fixed cell", "program": "dft", "known_error": "In 25 pure metals the vacancy's energy was 0.3 eV from the measured one on average and up to 1.1 eV off, and O's in twelve oxides 0.8 eV and up to 1.9; no alloy or metallic compound was checked, and of magnetic compounds only two oxides, whose O vacancies were 0.3 and 0.9 eV too high."}, "notes": ["It is in a supercell of 60 atoms that repeats every 11.3 Å.", "In the compound the chemical potential of O is at most its element's, and wherever it is lower, the vacancy costs less by as much.", "Only the neutral defect was calculated, though in a crystal with a gap a charged one may cost less.", "The remaining notes are on the crystal's structure and ground state.", "r²SCAN puts Cu's and Ag's filled d levels too high, so such a compound's gap is typically 0.8 to 1.5 eV too narrow, and can close."], "structure": {"cell": {"a": 4.282, "c": 28.382}, "sites": [["Ba", "6c", 0, 0, 0.2456], ["Cu", "3a", 0, 0, 0], ["O", "6c", 0, 0, 0.063], ["Cl", "3b", 0, 0, 0.5]], "relaxed_in": "r²SCAN", "starting_structure": "a measured one from the Crystallography Open Database"}, "values": {"formation_energy_with_its_atom_put_in_its_element_eV": 5.16, "the_same_with_no_atom_moved_eV": 5.34, "element_as": "O₂ molecules", "change_of_net_moment_muB": 0.0}, "ground_state": {"method": "r²SCAN", "program": "dft", "energy_above_hull_meV_per_atom": 0, "magnetic_order": "none"}, "notes_on_the_results": {"notes": ["Relaxing moves the nearest atom, Cu, by 0.19 Å inwards.", "The crystal's gap in r²SCAN is 2.59 eV, and the vacancy leaves 2.0 electrons in it, about 1.1 eV above the valence band.", "A learned potential (PET-OMat) gave DFT its first guess, and found no other low minimum by pushing the atoms around this vacancy."]}, "run_times": {"this_property": ["The learned potential PET-OMat, relaxations of a supercell with a vacancy (59 atoms, 1 defect position): 79 s on 16 vCPUs (AMD EPYC).", "r²SCAN relaxation in a fixed cell, 2 runs (8 k-points, 6 steps): 36 s (60 atoms) and 44 s (59 atoms) on 16 vCPUs (AMD EPYC).", "r²SCAN single point, 4 runs (59 atoms): from 19 s (8 k-points) to 51 s (8 k-points, spin-polarised) on 16 vCPUs (AMD EPYC), summing to 2.8 min.", "r²SCAN single point, 2 runs (6 atoms): 8 s (80 k-points) and 17 s (180 k-points) on 4 vCPUs (AMD EPYC).", "Together these used 89 vCPU-minutes.", "Its runs, timed or not, include those on the perfect crystal, but not any shared ones behind its element's energy."]}}